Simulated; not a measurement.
{"material": "amorphous Al₈₅La₁₅ oxide", "family": "amorphous high-κ oxides", "design": {"base": "Al", "second": "La", "second_percent": 15, "third": null, "third_percent": 0, "fourth": null, "fourth_percent": 0, "nitrogen": 0}, "nominal_atomic_percent": {"Al": 34.0, "La": 6.0, "O": 60.0}, "method": "One cell of this glass, which learned potentials quenched from the melt and DFT then relaxed. One cell's values scatter about the glass's. Springs kept the hot anions from pairing. So fast a quench leaves more disorder than a real glass has, and the composition may really crystallise or unmix. VASP then calculated the cells in r²SCAN+rVV10 at one k-point, without spin. A cell counts as relaxed if no force is over 0.15 eV/Å. A learned potential proposes how the ions follow a strain or a field, and directions in which it slides are pinned. That can leave one cell's modulus a fifth too high. The moduli are Voigt's averages, an upper bound. Neighbours are counted within 1.32 times the cation's usual distance to its three nearest anions, and their means are over the cations. The mean bond length averages each kind of bond's median. The formation energy is from the elements' crystals and molecules, whose runs had their own cutoff and k-meshes, with no correction. The electrons' responses are plain r²SCAN's. The spectrum is of independent electrons on a finer mesh, with the empty bands raised by HSE06's shift. Tauc's line is fitted where α is 30,000 to 200,000 per cm, and no gap is given where it ends well below the cells' lowest transitions. The index is at 633 nm, from ε∞ in a finite field, with that spectrum's dispersion.", "check_against_measurements": {"summary": "Against measurements on dense films and bulk glasses of oxides and oxynitrides, this method's mean error, and its root-mean-square error in a change, were: density 1% low and 5% (45 cases); Young's modulus 18% low and 21% (29 cases); index 1% high and 3% (34 cases); dielectric constant κ 3% low and 37% (76 cases); Tauc gap 13% low and 23% (31 cases, and 1 with no value). Over amorphous materials of all sorts, they were 1% high and 2% for 50 bond lengths, and 1% high and 13% for 53 coordination numbers. No formation energy or thermal conductivity was compared.", "properties": {"density": {"bar": "met", "least_change_taken_as_resolved": "12%"}, "Young's modulus": {"bar": "missed, with an error in a change of 21% (23% among films), against a bar of 11% and 64% for predicting no change", "least_change_taken_as_resolved": "26%"}, "refractive index": {"bar": "missed, with an error in a change of 4.1% among films, against a bar of 3.5% and 19% for predicting no change", "least_change_taken_as_resolved": "7%"}, "dielectric constant κ": {"bar": "missed, with an error in a change of 37% (45% among films), against a bar of 15% and 90% for predicting no change", "least_change_taken_as_resolved": "57%"}, "Tauc gap": {"bar": "missed, with an error in a change of 23%, against a bar of 9% and 39% for predicting no change", "least_change_taken_as_resolved": "26%"}, "mean bond length": {"bar": "missed, with an error in a change of 2.7% among films, against a bar of 2% and 22% for predicting no change", "least_change_taken_as_resolved": "4%"}, "mean coordination number": {"bar": "missed, with an error in a change of 13% (15% among films), against a bar of 10% and 69% for predicting no change", "least_change_taken_as_resolved": "17%"}}}, "atoms_in_the_cell": {"Al": 34, "La": 6, "O": 60}, "density_g_per_cm3": 3.712, "youngs_modulus_gpa": 124.157, "mean_coordination": 4.9, "mean_bond_length_angstrom": 1.973, "formation_energy_ev_per_atom": -3.303, "static_dielectric_constant": 10.583, "refractive_index": 1.727, "tauc_gap_ev": 6.132, "bulk_modulus_gpa": 103.904, "shear_modulus_gpa": 47.722, "electronic_dielectric_constant": 2.937, "hse06_gap_between_levels_at_gamma_ev": 5.32, "failures": [], "structure_from_the_learned_potential": {"cubic_cell_side_angstrom": 10.662, "positions_angstrom": {"Al": [[4.773, 7.431, 4.353], [4.377, 3.659, 10.4], [8.014, 6.432, 8.677], [5.824, 3.488, 7.32], [5.119, 6.594, 7.316], [1.025, 7.95, 4.869], [1.49, 10.165, 6.645], [9.162, 4.777, 2.406], [1.021, 5.942, 2.297], [7.543, 1.003, 6.737], [6.248, 9.314, 5.868], [8.581, 8.065, 0.754], [3.571, 7.449, 1.355], [0.962, 9.046, 2.162], [8.776, 2.999, 8.832], [5.744, 6.391, 10.603], [10.423, 1.777, 6.308], [6.722, 5.291, 4.903], [8.937, 3.051, 4.662], [9.818, 5.202, 10.194], [9.055, 8.945, 3.991], [6.813, 7.149, 2.708], [4.213, 3.661, 4.602], [6.565, 4.253, 2.01], [0.083, 0.846, 2.569], [9.047, 8.985, 6.737], [0.913, 7.581, 10.415], [2.507, 10.282, 9.291], [1.135, 3.807, 3.974], [2.142, 5.41, 8.883], [8.256, 2.382, 1.078], [4.878, 1.845, 2.11], [2.683, 5.599, 6.293], [3.274, 10.429, 1.312]], "La": [[2.684, 2.441, 7.857], [1.378, 2.835, 0.776], [10.051, 5.577, 6.381], [6.016, 9.392, 9.373], [9.79, 0.134, 9.609], [3.847, 0.398, 4.846]], "O": [[5.385, 4.815, 0.683], [8.753, 4.822, 8.537], [10.506, 5.15, 3.677], [8.003, 10.24, 7.746], [1.963, 4.465, 2.466], [1.402, 1.21, 6.139], [3.509, 6.093, 7.964], [2.967, 10.409, 7.598], [9.9, 1.956, 7.93], [4.581, 2.887, 6.174], [1.985, 9.361, 5.174], [3.883, 2.345, 0.768], [10.567, 3.322, 5.418], [7.993, 9.426, 10.448], [5.71, 8.297, 7.221], [6.52, 7.033, 4.537], [8.262, 8.238, 2.618], [6.498, 2.449, 1.831], [10.275, 3.504, 10.026], [1.625, 4.522, 7.431], [4.564, 0.167, 2.389], [2.736, 4.186, 9.957], [2.777, 8.875, 1.934], [2.601, 4.293, 5.008], [7.577, 5.526, 2.881], [4.812, 7.1, 2.624], [10.542, 9.84, 7.212], [8.811, 3.077, 2.95], [8.651, 7.386, 7.397], [6.88, 7.25, 0.931], [1.378, 6.681, 5.96], [1.497, 0.184, 1.63], [4.459, 7.544, 10.529], [6.276, 6.471, 8.93], [0.851, 2.211, 3.253], [1.63, 1.152, 9.529], [8.068, 1.878, 10.024], [3.912, 10.309, 10.33], [5.969, 0.383, 6.177], [9.67, 1.261, 1.269], [10.313, 5.506, 1.24], [9.958, 8.052, 5.229], [5.604, 4.414, 3.803], [7.931, 9.397, 5.288], [4.915, 3.293, 8.797], [10.368, 9.938, 3.277], [6.046, 5.159, 6.642], [4.024, 2.315, 3.561], [4.09, 6.503, 5.619], [2.026, 6.691, 0.895], [0.627, 6.17, 9.375], [1.437, 8.964, 9.545], [1.031, 7.53, 3.176], [8.815, 1.46, 5.482], [8.114, 4.197, 0.893], [10.458, 8.451, 0.88], [8.893, 6.789, 10.152], [8.186, 4.465, 5.325], [4.974, 9.109, 4.668], [7.33, 2.597, 7.509]]}}, "structure_relaxed_by_dft": {"cubic_cell_side_angstrom": 10.664, "positions_angstrom": {"Al": [[4.766, 7.435, 4.356], [4.379, 3.651, 10.4], [8.016, 6.435, 8.673], [5.823, 3.479, 7.317], [5.127, 6.586, 7.319], [1.027, 7.96, 4.866], [1.496, 10.168, 6.644], [9.158, 4.785, 2.407], [1.015, 5.945, 2.3], [7.557, 1.003, 6.745], [6.253, 9.308, 5.871], [8.572, 8.066, 0.756], [3.564, 7.442, 1.352], [0.961, 9.049, 2.161], [8.789, 3.005, 8.838], [5.747, 6.387, 10.601], [10.428, 1.77, 6.304], [6.724, 5.289, 4.896], [8.945, 3.049, 4.655], [9.82, 5.209, 10.195], [9.054, 8.949, 3.988], [6.812, 7.153, 2.707], [4.205, 3.664, 4.597], [6.562, 4.254, 2.011], [0.085, 0.849, 2.577], [9.054, 8.986, 6.732], [0.898, 7.588, 10.411], [2.503, 10.286, 9.29], [1.14, 3.809, 3.981], [2.144, 5.422, 8.891], [8.266, 2.386, 1.087], [4.882, 1.84, 2.117], [2.684, 5.607, 6.295], [3.277, 10.427, 1.326]], "La": [[2.66, 2.461, 7.863], [1.377, 2.837, 0.79], [10.059, 5.581, 6.378], [5.997, 9.408, 9.383], [9.781, 0.133, 9.613], [3.866, 0.413, 4.879]], "O": [[5.387, 4.809, 0.676], [8.758, 4.824, 8.545], [10.505, 5.151, 3.678], [8.021, 10.238, 7.741], [1.966, 4.475, 2.476], [1.408, 1.212, 6.136], [3.51, 6.096, 7.965], [2.97, 10.429, 7.599], [9.898, 1.956, 7.924], [4.581, 2.883, 6.166], [1.988, 9.372, 5.168], [3.889, 2.339, 0.77], [10.572, 3.32, 5.42], [7.986, 9.429, 10.453], [5.719, 8.286, 7.221], [6.513, 7.033, 4.536], [8.266, 8.237, 2.614], [6.504, 2.447, 1.842], [10.287, 3.509, 10.028], [1.615, 4.542, 7.435], [4.575, 0.16, 2.394], [2.741, 4.187, 9.956], [2.771, 8.871, 1.927], [2.596, 4.29, 5.021], [7.571, 5.526, 2.892], [4.802, 7.1, 2.625], [10.548, 9.846, 7.201], [8.821, 3.079, 2.941], [8.664, 7.385, 7.394], [6.883, 7.238, 0.932], [1.382, 6.687, 5.95], [1.504, 0.192, 1.64], [4.456, 7.534, 10.531], [6.278, 6.452, 8.927], [0.848, 2.215, 3.26], [1.633, 1.158, 9.533], [8.081, 1.888, 10.03], [3.905, 10.302, 10.338], [5.985, 0.378, 6.187], [9.69, 1.27, 1.264], [10.308, 5.512, 1.245], [9.963, 8.06, 5.225], [5.605, 4.403, 3.802], [7.932, 9.395, 5.286], [4.914, 3.278, 8.796], [10.37, 9.94, 3.277], [6.047, 5.15, 6.641], [4.011, 2.315, 3.558], [4.097, 6.493, 5.62], [2.01, 6.696, 0.89], [0.624, 6.174, 9.374], [1.427, 8.972, 9.544], [1.029, 7.531, 3.175], [8.819, 1.457, 5.479], [8.117, 4.204, 0.894], [10.451, 8.454, 0.882], [8.897, 6.799, 10.148], [8.187, 4.459, 5.317], [4.974, 9.113, 4.675], [7.33, 2.592, 7.516]]}}, "run_times": ["melt and quench on the learned potential PET-MAD-S 1.6 (with VASP's single points, to correct its pressure), 6 runs (100 atoms): 4,540 to 6,513 s each on 4 vCPUs (AMD EPYC).", "r²SCAN+rVV10 relaxation in VASP, 6 runs (100 atoms): 309 to 409 s each on 16 vCPUs (AMD EPYC).", "r²SCAN response to a field in VASP, 4 runs (100 atoms): 973 to 1,823 s each on 16 vCPUs (AMD EPYC, Intel Xeon).", "r²SCAN+rVV10 force constants in VASP, 4 runs (100 atoms): 557 to 978 s each on 16 vCPUs (AMD EPYC).", "r²SCAN+rVV10 elastic constants in VASP, 6 runs (100 atoms): 848 to 1,261 s each on 16 vCPUs (AMD EPYC).", "HSE06 levels in VASP, 4 runs (100 atoms): 138 to 303 s each on 16 vCPUs (AMD EPYC).", "r²SCAN optical spectrum in VASP, 4 runs (100 atoms): 475 to 890 s each on 16 vCPUs (AMD EPYC, Intel Xeon)."]}